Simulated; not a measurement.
{"formula": "Nb", "space_group": "Im-3m", "property": "relaxed structure and ground state", "method": {"name": "PBEsol", "program": "dft", "in_general": "The crystal is relaxed with density functional theory in a plane-wave PAW code, using PBEsol, a GGA functional, with spin. DFT starts from a learned potential's guess (PET-MAD or PET-OMat) where that lies near the starting structure, and from the starting structure too where the guess goes far. A few collinear magnetic orders are tried wherever a moment survives, and the relaxation keeps the starting symmetry unless such an order lowers it. All this is at 0 K, for perfectly ordered crystals, without zero-point energy, spin–orbit coupling, a Hubbard U or long-range dispersion forces."}, "structure": {"cell": {"a": 3.271}, "sites": [["Nb", "2a", 0, 0, 0]], "relaxed_in": "PBEsol", "starting_structure": "a measured one from the Crystallography Open Database", "before_relaxation": {"space_group": "Im-3m", "cell": {"a": 3.306}, "sites": [["Nb", "2a", 0, 0, 0]]}}, "values": {"volume_Å3_per_atom": 17.5, "density_g_per_cm3": 8.82, "formation_energy_eV_per_atom": 0.0, "band_gap_eV": 0.0, "magnetic_order": "none"}, "measured": ["Measured at an unlisted temperature: a = 3.300 Å (Wyckoff, Crystal Structures, volume 1, 1963; COD 9008546). The relaxed volume is 2.6% smaller.", "The calculation began from the structure of COD 1539041 (Roberge, Journal of the Less-Common Metals 40, 161, 1975)."], "notes_on_the_results": {"notes": ["Relaxed Nb: space group Im-3m, 1 atom in the primitive cell, 17.50 Å³ per atom, 8.82 g/cm³", "Neighbours: Nb has 14 Nb (8 at 2.83 and 6 at 3.27 Å).", "Formation energy: 0.000 eV per atom, from bcc Nb (space group Im-3m).", "Magnetism: no moments. No lower state came from starting with parallel or opposed spins.", "Band gap (PBEsol): none, so it is a metal. The density of states at the Fermi level, averaged over about 0.1 eV, is 1.44 per eV per atom."]}, "run_times": {"this_calculation": ["PBEsol single point, 7 runs: from 1 s (1 atom, 8×8×8 k-mesh, spin-polarised) to 3 s (2 atoms, 2,048 k-points, spin-polarised, light settings) on 4 vCPUs (AMD EPYC), summing to 9 s.", "PBEsol relaxation, 2 runs (1 atom): 2 s (17×17×17 k-mesh, 6 steps) and 3 s (23×23×23 k-mesh, 4 steps) on 4 vCPUs (AMD EPYC).", "PBEsol single point with band energies (1 atom, 14×14×14 k-mesh, bands at 376 k-points): 1 s on 4 vCPUs (AMD EPYC).", "Together these used 60 vCPU-seconds."]}}